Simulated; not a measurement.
{"formula": "Ga2SbAs", "space_group": "P-4m2", "property": "point defect", "of": {"defect": "Si on Ga's site"}, "method": {"name": "r²SCAN+rVV10 supercell at one k-point, searched from several starting structures in PBEsol, corrected for its size, and set against HSE06's band edges", "program": "VASP 6.6.1, with our DFT code for the band edges and the permittivity, and pydefect 0.10.1 for the correction", "known_error": "Twenty donors' levels were 0.15 eV from measured ones on average, but the seven deeper than 0.1 eV were 0.4 off and the worst 1.4; formation energies were 0.5 eV off for Schottky and Frenkel pairs, nearly all in halides, and a like calculation of neutral oxygen vacancies was 0.8 eV off."}, "notes": ["The remaining notes are on the crystal's structure and ground state.", "The ground state's two gaps alone don't show whether spin–orbit coupling has inverted the bands.", "With spin–orbit coupling a gap in r²SCAN+rVV10 is usually too narrow, unless the bands are inverted, so it needn't be nearer the real one than the gap without."], "caution": "Some of these results are doubtful; see the notes after them.", "structure": {"cell": {"a": 4.157, "c": 5.88}, "sites": [["Ga", "2g", 0, 0.5, 0.2672], ["Sb", "1a", 0, 0, 0], ["As", "1c", 0.5, 0.5, 0.5]], "relaxed_in": "r²SCAN+rVV10", "starting_structure": "an ordered model of a disordered alloy, made by putting other elements into a structure from the Materials Project or the Crystallography Open Database and relaxing it with the learned potential PET-OMat"}, "values": {"host_band_gap_eV": 0.66, "stable_charges": [1, 0], "transition_levels": [{"charges": "+1/0", "above_valence_band_eV": 0.66, "below_conduction_band_eV": 0.0, "kind": "shallow donor"}], "formation_energy_with_fermi_level_at_valence_band_top_eV": {"+1": 0.26, "0": 0.92}, "formation_energy_with_fermi_level_in_mid_gap_eV": 0.59, "growth_for_these_energies": {"favours_the_defect": "most", "chemical_potentials_from_elements_at_0_K_eV": {"Si": 0.0, "Ga": -0.41}, "in_equilibrium_with": ["the phases into which the crystal would decompose, in its place", "elemental Sb", "elemental Si", "solid GaAs from the Materials Project"]}}, "ground_state": {"method": "r²SCAN+rVV10", "program": "our DFT code", "energy_above_hull_meV_per_atom": 35, "magnetic_order": "none"}, "notes_on_the_results": {"notes": ["Charges from +1 to −1 were calculated, in a supercell of 48 atoms whose images lie 11.0 Å apart. There, at one mean-value k-point, away from Γ, VASP relaxed nine defect structures with PBEsol, and then, with r²SCAN+rVV10, the best at each charge that the defect held. A relaxation stops, often at its first step in the second functional, once it is predicted to gain under 4 meV more in the first or 8 meV in the second, and that gain is counted. One that runs out of steps may have up to 50 meV left. The size correction (after Kumagai and Oba) uses a static permittivity of 15.9. Across a direct gap of only 0.32 eV that permittivity may be too large, and so the correction too small.", "Aligned by the mean electrostatic potential, HSE06's valence-band top lies 0.14 eV below r²SCAN+rVV10's, and its conduction-band bottom 0.24 eV above r²SCAN+rVV10's, whose gap is 0.28 eV with the supercell's settings. These values leave out spin–orbit coupling, which narrows the ground state's gap by 0.18 eV. Unless it is said below, a deep level stays put while those edges move, so its depth changes by that edge's shift.", "The level (+1/0) is shallow: no deeper state of its electron was found by a search that began in PBEsol, and a hydrogen-like model with a calculated band mass of 0.068 free-electron masses binds it by under 0.01 eV.", "At a charge of +1, it has 2 As at 2.43 Å and 2 Sb at 2.57 Å, where Ga had 2 As at 2.49 Å and 2 Sb at 2.61 Å.", "These energies put the crystal 35 meV per atom above its competing phases of other formulas, so it is taken as level with them, which narrows the chemical potentials' range or fixes them.", "At a charge of −1 the extra electrons spread widely from each of the search's usual starting structures that settled in PBEsol, whose conduction band lies too low. So four distorted starting structures were relaxed again at a k-point where that band lies 0.53 eV higher. The lowest structure that kept those electrons localised was relaxed in r²SCAN+rVV10 at the usual k-point, and kept them there too.", "With the Fermi level at the valence-band top, the formation energy is 2.83 eV at a charge of −1. By these runs that charge is never stable, and in a larger cell the defect may not keep it.", "With so narrow a gap in r²SCAN the bands are far from parabolic, so the band mass is rough, and so is a shallow level's depth. Only the nearest neighbours are listed, so longer bonds may be left out.", "The remaining notes are on the crystal's structure and ground state.", "In r²SCAN+rVV10, a gap as narrow as this crystal's is often half the real one, or less."]}, "run_times": {"this_property": ["Our DFT code, r²SCAN single point, 2 runs (4 atoms): 5 s (96 k-points) and 7 s (392 k-points) on 4 vCPUs (AMD EPYC).", "Our DFT code, r²SCAN single point with band energies, 4 runs (4 atoms): from 7 s (216 k-points, bands at 13 k-points) to 9 s (216 k-points, bands at 138 k-points) on 4 vCPUs (AMD EPYC), summing to 30 s.", "Our DFT code, HSE06 single point with band energies (4 atoms, 245 k-points, bands at 3 k-points): 44 s on 16 vCPUs (AMD EPYC).", "Our DFT code, r²SCAN DFPT Γ-point phonons, permittivity and Born charges with their ground state (4 atoms, 392 k-points, 4,400-point k-mesh for the density and further k-points of its own for the field's response): 47 s on 16 vCPUs (AMD EPYC).", "pydefect, finite-size charge corrections, 9 runs: 2 to 3 s each on 4 vCPUs (AMD EPYC), summing to 21 s.", "Its runs, timed or not, include those on the perfect crystal, and any on an element, but not those behind its hull of competing phases."]}}